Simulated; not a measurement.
{"formula": "AgTe2Se", "space_group": "I4mm", "property": "Bader charges", "method": {"name": "r²SCAN+rVV10, with Bader's analysis of the density", "program": "our DFT code", "known_error": "In our tests on over 100 crystals, our DFT code's and VASP's mean charges of an element differed by 0.01 e in the median, and by about 0.3 e at most, in perchlorates, where our DFT code's match a calculation with all the electrons."}, "notes": ["Sites are numbered by element in the order of the structure's list, and are given only where an element's atoms differ by 0.05 e or more.", "A Bader charge is not an oxidation state: in a salt it's usually smaller, and in an alloy it also counts how the atoms share the space.", "Our own script averages the atoms' charges, and gives any maximum of the density on a bond between two like atoms of a non-metal or metalloid to those atoms.", "Electrons between the atoms, as in an electride, count as an atom's unless the density has a maximum there.", "The values leave out spin–orbit coupling."], "structure": {"cell": {"a": 4.188, "c": 11.712}, "sites": [["Ag", "2a", 0, 0, 0], ["Te", "2a", 0, 0, 0.2553], ["Te", "2a", 0, 0, 0.5021], ["Se", "2a", 0, 0, 0.7562]], "relaxed_in": "r²SCAN+rVV10", "starting_structure": "a calculated one from the Alexandria database"}, "values": {"mean_charges_e": {"Ag": 0.24, "Te": 0.08, "Se": -0.4}, "charges_of_unlike_sites_e": {"Te1": 0.21, "Te2": -0.05}, "mean_basin_volumes_Å3": {"Ag": 20.3, "Te": 28.8, "Se": 24.8}}, "ground_state": {"method": "r²SCAN+rVV10", "program": "our DFT code", "energy_above_hull_meV_per_atom": 39, "magnetic_order": "none"}, "run_times": {"this_property": ["Our DFT code, r²SCAN+rVV10 single point with Bader charges (4 atoms, 2,048 k-points): 33 s on 4 vCPUs (AMD EPYC)."]}}